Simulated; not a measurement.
{"formula": "Sr3Mn2FeO9", "space_group": "P-3m1", "property": "magnetic moments under pressure", "method": {"name": "r²SCAN+U (U = 1.7 eV on Mn and 2.5 eV on Fe), from cells of slightly less and more volume with the shape and atoms relaxed, at 0 K", "program": "dft", "known_error": "In our tests of r²SCAN on three strongly magnetic metals, the net moment's fall with pressure was within 12% of the measured one in two of them, but three times too small in YFe₂, and in 29 crystals whose d ln m/d ln V was 1 or more, another meta-GGA found no magnetic order in half, and typically differed by a factor of two in the rest."}, "notes": ["The remaining notes are on the crystal's structure and ground state.", "r²SCAN+U can choose the wrong magnetic order, or give one to a crystal that really has none."], "caution": "The crystal's structure or ground state is in some doubt; see the notes after the results.", "values": {"log_moment_slope_with_log_volume": 0.18, "hydrostatic_bulk_modulus_GPa": 173}, "structure": {"cell": {"a": 5.448, "c": 6.678}, "sites": [["Sr", "1a", 0, 0, 0], ["Sr", "2d", "1/3", "2/3", 0.332], ["Mn", "2d", "1/3", "2/3", 0.8326], ["Fe", "1b", 0, 0, 0.5], ["O", "3e", 0.5, 0, 0], ["O", "6i", 0.1706, 0.8294, 0.6716]], "relaxed_in": "r²SCAN+U (U = 1.7 eV on Mn and 2.5 eV on Fe)", "starting_structure": "a calculated one from the Alexandria database"}, "ground_state": {"method": "r²SCAN+U", "program": "dft", "energy_above_hull_meV_per_atom": 29, "magnetic_order": "ferromagnetic"}, "notes_on_the_results": {"notes": ["With 2% less and more volume (steps of 0.02 in ln V), and the shape and atoms relaxed, in the same magnetic order, the pressure changes by +3.59 and −3.32 GPa, which is a bulk modulus of 173 GPa. Each 1% of volume changes a by 0.33% and c by 0.34%.", "The integral of the spin density's size, which is 0.82 μB per atom, changes by −0.44% when squeezed and by +0.28% when stretched, so d ln m/d ln V is 0.18. The net moment changes by −0.034 and +0.001 μB per formula unit.", "The remaining notes are on the crystal's structure and ground state.", "The ground state's Fermi level lies about 0.4 eV below a gap of about 0.7 eV, with 1 hole between them for every 15 atoms.", "The crystal comes out as a metal with its U, which suits insulators: a U favours moments, and an order of charges or orbitals that would open a gap can be missed."]}, "run_times": {"this_property": ["r²SCAN+U relaxation in a fixed cell, 5 runs (15 atoms, 486 k-points, spin-polarised): from 18 s (1 step) to 31 s (4 steps) on 16 vCPUs (AMD EPYC), summing to 2.1 min."]}}